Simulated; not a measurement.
{"formula": "Y2CoZn", "space_group": "P4/mmm", "property": "phonon-limited electrical resistivity", "method": {"name": "An attempt at harmonic phonons and their coupling to each spin's electrons by linear response in PBEsol, without spin–orbit coupling, and then at the Boltzmann equation with the spins held as they came out, whose result our own script scales to the converged plasma energies", "program": "dft"}, "notes": ["Magnons and disorder of the spins are left out. They add to the resistivity and mix the two spins' currents, the more so the nearer the ordering temperature is, which isn't calculated here.", "These numbers are for spins that are held in order, which can itself make directions differ. If the real crystal orders only below 300 K, or not at all, then at 300 K its current isn't polarised, and any disordered moments may scatter more than the phonons do.", "It's in PBEsol since we don't run r²SCAN's linear response on magnets.", "The remaining notes are on the crystal's structure and ground state.", "r²SCAN can give a metal moments that are too large, or that the real one lacks, and can choose the wrong order."], "caution": "Some of these results are doubtful; see the notes after them.", "values": {"resistivity_300K_microohm_cm": null}, "structure": {"cell": {"a": 3.458, "c": 7.081}, "sites": [["Y", "2g", 0, 0, 0.2331], ["Co", "1c", 0.5, 0.5, 0], ["Zn", "1d", 0.5, 0.5, 0.5]], "relaxed_in": "r²SCAN", "starting_structure": "a calculated one from the Alexandria database"}, "ground_state": {"method": "r²SCAN", "program": "dft", "energy_above_hull_meV_per_atom": 0, "magnetic_order": "antiferromagnetic"}, "notes_on_the_results": {"notes": ["No value is given. PBEsol loses or turns 49% of its moments, so the response would be of another state than the ground state's. Either state may be the real one.", "The run's numbers follow all the same. They may be far off.", "The DFT code relaxed the crystal again in PBEsol, starting from the ground state's magnetic order, where its volume is 6.0% smaller. The moments within its atoms' spheres are 51% below the ground state's. Linear response gave its harmonic phonons and their coupling to each spin's electrons, on a mesh that stands for a supercell 14 Å wide.", "With the spins held as they came out, the Boltzmann equation gives a perfect crystal 32.5 μΩ cm from phonons at 300 K, as the inverse of its mean conductivity. It is 30.1 in the plane of a and b, and 38.7 along c. The mean free path, weighted by the current, is 4.64 nm.", "Carriers, in PBEsol: those of each spin have a plasma energy of 2.87 eV and 0.35 states per eV per atom, with λ = 0.43 and λ_tr = 0.49. λ_tr counts each collision by how much it turns the current.", "The two spins conduct alike along every direction, so the current isn't polarised.", "By Drude's formula, the resistivity is scaled from the plasma energies on the Fermi surface's mesh to the converged ones. On half as many points along each axis of that mesh, it differs by up to 9%. For any spin that carries much of the current, the full mesh's density of states is within 3% of the converged one. The phonons' own mesh wasn't refined. At q = (0, 0, 0.25), q = (0.5, 0, 0.25) and q = (0.5, 0.5, 0.25) in the reciprocal axes of the cell that is given, where a distortion would double the magnetic cell, the phonons are merely interpolated, so an instability there could be missed."], "on_the_method": {"known_error": "It leaves out magnons and disorder of the spins, and in our tests it gave 0.24 to 0.79 times the measured resistivities of seven magnets that are ordered at 300 K, and Fe's current a polarisation of 21%, against 77% measured in a film (arXiv:2412.20531). Those runs had passed the checks that this one failed."}}, "run_times": {"this_property": ["PBEsol single point, 2 runs (8 atoms, spin-polarised): 4 s (50 k-points) and 10 s (576 k-points) on 4 vCPUs (AMD EPYC).", "PBEsol relaxation (8 atoms, 256 k-points, spin-polarised, 5 steps): 5 s on 16 vCPUs (AMD EPYC).", "PBEsol DFPT electron–phonon coupling with its ground state and Boltzmann resistivity (8 atoms, 128 k-points, 16-point q-mesh, 3,456-point fine k- and q-mesh, spin-polarised): 15 min on 60 vCPUs (Intel Xeon).", "Together these used 15 vCPU-hours."]}}